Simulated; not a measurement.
{"formula": "Sr3PdPt8", "space_group": "R-3m", "property": "plasma frequency and Fermi velocity", "method": {"name": "r²SCAN", "program": "The DFT code and BoltzTraP2 26.3.1", "known_error": "In our tests on 28 metals, its plasma frequencies missed the measured ones by 13% in the median and were mostly too high, most of all in the magnets Fe and FeSn, at 1.7 and 2.6 times the measured."}, "notes": ["BoltzTraP2 interpolated the bands from 663 irreducible k-points. The sums over the Fermi surface are at 300 K, without spin–orbit coupling. The plasma frequency is Drude's, unscreened. All electrons are taken to have one mean free path λ, which isn't calculated. Correlations that make electrons heavier are left out."], "structure": {"cell": {"a": 5.484, "c": 26.683}, "sites": [["Sr", "3a", 0, 0, 0], ["Sr", "6c", 0, 0, 0.1404], ["Pd", "3b", 0, 0, 0.5], ["Pt", "6c", 0, 0, 0.3324], ["Pt", "18h", 0.1658, 0.8342, 0.2512]], "relaxed_in": "r²SCAN", "starting_structure": "a calculated one from the Open Quantum Materials Database"}, "values": {"plasma_frequency_eV": 3.13, "rms_fermi_velocity_1e5_m_per_s": 3.48, "resistivity_times_mean_free_path_1e-16_ohm_m2": 20.5, "lowest_plasma_frequency_eV": 2.24, "highest_plasma_frequency_eV": 3.49, "resistivity_times_mean_free_path_along_best_axis_1e-16_ohm_m2": 17.5, "resistivity_times_mean_free_path_along_worst_axis_1e-16_ohm_m2": 31.0}, "ground_state": {"method": "r²SCAN", "program": "dft", "energy_above_hull_meV_per_atom": 37, "magnetic_order": "none"}, "notes_on_the_results": {"notes": ["The plasma frequency is 3.49 eV in the ab plane and 2.24 along c, with a root mean square of 3.13. On their own k-mesh, these sums have 0.60 states per eV and atom at the Fermi level.", "The resistivity times λ is 17.5 × 10⁻¹⁶ Ω m² in the ab plane and 31.0 along c, with a harmonic mean of 20.5."]}, "run_times": {"this_property": ["r²SCAN single point with band energies (12 atoms, 196 k-points, bands at 48 k-points): 26 s on 4 vCPUs (AMD EPYC).", "r²SCAN single point with band energies, 6 runs (12 atoms, 196 k-points): from 10 s (bands at 98 k-points) to 49 s (bands at 320 k-points) on 16 vCPUs (AMD EPYC), summing to 2.6 min.", "BoltzTraP2, band interpolation and Boltzmann transport, 4 runs (12 atoms, 7 bands): from 3 s (48 irreducible k-points) to 6 s (663 irreducible k-points) on 4 vCPUs (AMD EPYC), summing to 17 s.", "Together these used 45 vCPU-minutes."]}}